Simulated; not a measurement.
{"formula": "Lu2MnS4", "space_group": "Fd-3m", "property": "vacancy", "of": {"defect": "Mn vacancy", "charge": 0}, "method": {"name": "r²SCAN supercell, relaxed in a fixed cell", "program": "dft", "known_error": "In 25 pure metals the vacancy's energy was 0.3 eV from the measured one on average and up to 1.1 eV off, and five vacancies other than O's in compounds with a gap were 0.2 to 1.1 eV too low; no alloy or metallic compound was checked, and of magnetic compounds only two oxides, whose O vacancies were 0.3 and 0.9 eV too high."}, "notes": ["It is in an antiferromagnetic supercell of 84 atoms that repeats every 10.9 Å.", "In the compound the chemical potential of Mn is at most its element's, and wherever it is lower, the vacancy costs less by as much.", "This functional tends to spread holes that may really be localised, with a distortion and a deep level, and no starting structure was made to localise a single one.", "Only the neutral defect was calculated, though in a crystal with a gap a charged one may cost less.", "The remaining notes are on the crystal's structure and ground state.", "r²SCAN can choose the wrong magnetic order, or give one to a crystal that really has none."], "caution": "Some of these results are doubtful; see the notes after them.", "structure": {"origin_choice": 2, "cell": {"a": 10.899}, "sites": [["Lu", "16c", 0, 0, 0], ["Mn", "8b", 0.375, 0.375, 0.375], ["S", "32e", 0.2453, 0.2453, 0.2453]], "relaxed_in": "r²SCAN", "starting_structure": "a measured one from the Crystallography Open Database"}, "values": {"formation_energy_with_its_atom_put_in_its_element_eV": 4.4, "the_same_with_no_atom_moved_eV": 4.92, "element_as": "antiferromagnetic δ-Mn (space group Im-3m, lower in r²SCAN than its usual form)", "change_of_net_moment_muB": null}, "ground_state": {"method": "r²SCAN", "program": "dft", "energy_above_hull_meV_per_atom": 0, "magnetic_order": "antiferromagnetic"}, "notes_on_the_results": {"notes": ["Relaxing moves the nearest atoms: 4 S by 0.09 Å outwards.", "It has a net moment of 4.24 μB. This cell's electrons don't divide between the spins in whole numbers, as a lone defect's would, so its moment is unsure. The crystal's gap in r²SCAN is 1.96 eV, and the vacancy leaves 2.0 holes in the valence band or near it. Electrons or holes crowd the band of so small a cell, and an estimate of that, 0.19 eV, has been taken off the energy. Even so, the vacancy's energy can lie 0.5 eV from a lone one's.", "A learned potential (PET-OMat) gave DFT its first guess, and found no other low minimum by pushing the atoms around this vacancy. Two further starting structures for DFT had a new bond between two of the vacancy's anions, or one anion moved into the empty site. Those gave no clearly lower form.", "The remaining notes are on the crystal's structure and ground state.", "Without a U, the gap in r²SCAN of a compound with moments on an open d shell can be several times too narrow."]}, "run_times": {"this_property": ["The learned potential PET-OMat, relaxations of a supercell with a vacancy (83 atoms, 1 defect position): 59 s on 16 vCPUs (AMD EPYC).", "r²SCAN relaxation in a fixed cell, 4 runs (6 k-points, spin-polarised): from 3.1 min (84 atoms, 4 steps) to 8.3 min (83 atoms, 15 steps) on 16 vCPUs (Intel Xeon), summing to 23 min.", "r²SCAN single point, 6 runs (spin-polarised): from 33 s (28 atoms, 45 k-points) to 4.0 min (83 atoms, 15 k-points) on 16 vCPUs (Intel Xeon), summing to 12 min.", "r²SCAN single point (28 atoms, 18 k-points, spin-polarised): 29 s on 4 vCPUs (Intel Xeon).", "Together these used 9.5 vCPU-hours.", "Its runs, timed or not, include those on the perfect crystal, but not any shared ones behind its element's energy."]}}